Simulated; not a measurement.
{"formula": "SrPd3Sb2", "space_group": "C2/m", "property": "plasma frequency and Fermi velocity", "method": {"name": "r²SCAN", "program": "The DFT code and BoltzTraP2 26.3.1", "known_error": "In our tests on 28 metals, its plasma frequencies missed the measured ones by 13% in the median and were mostly too high, most of all in the magnets Fe and FeSn, at 1.7 and 2.6 times the measured."}, "notes": ["BoltzTraP2 interpolated the bands from 3172 irreducible k-points. The sums over the Fermi surface are at 300 K, without spin–orbit coupling. The plasma frequency is Drude's, unscreened. All electrons are taken to have one mean free path λ, which isn't calculated. Correlations that make electrons heavier are left out."], "values": {"plasma_frequency_eV": 2.92, "rms_fermi_velocity_1e5_m_per_s": 3.91, "resistivity_times_mean_free_path_1e-16_ohm_m2": 24.4, "lowest_plasma_frequency_eV": 2.44, "highest_plasma_frequency_eV": 3.57, "resistivity_times_mean_free_path_along_best_axis_1e-16_ohm_m2": 17.7, "resistivity_times_mean_free_path_along_worst_axis_1e-16_ohm_m2": 31.5}, "structure": {"cell": {"a": 17.672, "b": 4.349, "c": 10.565, "beta": 106.72}, "sites": [["Sr", "2a", 0, 0, 0], ["Sr", "4i", 0.1573, 0, 0.702], ["Pd", "2d", 0, 0.5, 0.5], ["Pd", "4i", 0.0517, 0, 0.3226], ["Pd", "4i", 0.2186, 0, 0.3905], ["Pd", "4i", 0.3253, 0, 0.0376], ["Pd", "4i", 0.3753, 0, 0.8041], ["Sb", "4i", 0.1986, 0, 0.1263], ["Sb", "4i", 0.3613, 0, 0.5497], ["Sb", "4i", 0.4662, 0, 0.227]], "relaxed_in": "r²SCAN", "starting_structure": "a calculated one from the Alexandria database"}, "ground_state": {"method": "r²SCAN", "program": "dft", "energy_above_hull_meV_per_atom": 0, "magnetic_order": "none"}, "notes_on_the_results": {"notes": ["The plasma frequency is 3.57 eV along b, 2.61 at 6° from [10−1] and 2.44 at 20° from the normal to the ab plane, with a root mean square of 2.92. On their own k-mesh, these sums have 0.46 states per eV and atom at the Fermi level.", "The resistivity times λ is 17.7 × 10⁻¹⁶ Ω m² along b, 29.0 at 15° from [10−1] and 31.5 at 14° from [101], with a harmonic mean of 24.4."]}, "run_times": {"this_property": ["r²SCAN single point with band energies, 14 runs (18 atoms, 120 k-points): from 34 s (bands at 427 k-points) to 4.0 min (bands at 320 k-points) on 16 vCPUs, summing to 24 min.", "BoltzTraP2, band interpolation and Boltzmann transport, 4 runs (18 atoms, 9 bands): from 3 s (148 irreducible k-points) to 10 s (1,130 irreducible k-points) on 4 vCPUs (AMD EPYC), summing to 21 s.", "BoltzTraP2, band interpolation and Boltzmann transport (18 atoms, 9 bands, 3,172 irreducible k-points): 30 s on 32 vCPUs (AMD EPYC).", "Together these used 6.8 vCPU-hours."]}}